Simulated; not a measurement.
{"formula": "K3HoAc2Se6", "space_group": "C2/m", "property": "relaxed structure and formation energy", "method": {"name": "r²SCAN+rVV10", "program": "our DFT code", "known_error": "On compounds with a large volume per atom in our tests, it missed measured formation enthalpies by 0.06 eV per atom and volumes by 1.7% on average."}, "notes": ["A learned potential took the relaxation's first steps, and DFT finished it. No distortion of lower symmetry was looked for, except any that an order of spins or orbitals brings, so the crystal may be unstable against one.", "The values with spin–orbit coupling rest on a further run, with no atom moved. All the others leave it out. In our tests on six compounds, our DFT code and VASP differed by 0.01 eV per atom on average in the coupling's effect on the formation energy.", "The hull is built from a list of measured and predicted phases of these elements, in the same method. Most of those were relaxed by a learned potential and then loosely by DFT, which in a few left the potential's cell as it was.", "A label such as K1 counts that element's sites, in the structure's order.", "The formation energy is relative to bcc K, hcp Ho (taken without spin, though weak 5d moments would lower that metal by about 20 meV per atom in r²SCAN with 4f frozen), fcc Ac and trigonal Se.", "Our list of phases has no other structure of this formula, so none was compared.", "Ho is calculated as trivalent, with its 4f electrons held in the core, so their moment and levels are left out. Its PAW file is pslibrary's, regenerated with an added f projector that was set by agreement with VASP.", "Holding 4f in the core leaves false steps in formation energy from one lanthanide to the next. The energy above the hull mostly cancels these steps. A frozen 4f shell overstates the lanthanides' contraction. In our r²SCAN tests against measured cells, insulators' volumes were typically 2% too large with Pr or Nd and 1 to 2% too small with Dy to Tm, against 0.5% too large with Y, La or Lu.", "Actinium has no stable isotope, so this crystal is radioactive.", "The gap in r²SCAN+rVV10 is usually too narrow, but the 4f levels that are left out, above all Pr's and Tb's, can really lie inside a wide gap, and make the real one narrower still.", "With spin–orbit coupling a gap in r²SCAN+rVV10 is usually too narrow, so it needn't be nearer the real one than the gap without.", "Its values with spin–orbit coupling are our DFT code's without it, plus the changes that VASP finds in r²SCAN, since our DFT code can't add it with our PAW files that hold 4f electrons in the core."], "values": {"formation_energy_eV_per_atom": -2.066, "energy_above_hull_meV_per_atom": 17, "band_gap_eV": 2.65, "gap_is_direct": false, "least_direct_gap_eV": 2.86, "density_g_per_cm3": 5.23, "volume_Å3_per_atom": 32.03, "magnetic_order_without_4f_moments": "none", "formation_energy_with_spin_orbit_eV_per_atom": -2.053, "band_gap_with_spin_orbit_eV": 2.49, "least_direct_gap_with_spin_orbit_eV": 2.81, "dimensions_of_bonding": 3, "is_polar": false, "nearest_neighbours_Å": {"Ho–Se": 2.9, "Ac–Se": 3.1, "K–Se": 3.28}, "neighbours": {"K1": "6 Se (4 at 3.28 and 2 at 3.47 Å) [KSe₆ octahedron, angles 79 to 101°]", "K2": "6 Se (2 at 3.28, 2 at 3.30 and 2 at 3.44 Å) [KSe₆ octahedron, angles 78 to 98°]", "Ho": "6 Se at 2.90 Å [HoSe₆ octahedron]", "Ac": "6 Se at 3.10 Å [AcSe₆ octahedron, angles 82 to 95°]", "Se1": "1 Ho at 2.90 Å, 2 Ac at 3.10 Å and 3 K (2 at 3.30 and 1 at 3.47 Å)", "Se2": "1 Ho at 2.90 Å, 2 Ac at 3.10 Å and 3 K (2 at 3.28 and 1 at 3.44 Å)"}, "lowest_mixture_of_other_formulas": [{"formula": "KAcSe2", "space_group": "R-3m", "share_of_atoms": 0.667, "formation_energy_eV_per_atom": -2.096, "structure_is_by_analogy": true}, {"formula": "KHoSe2", "space_group": "R-3m", "share_of_atoms": 0.333, "formation_energy_eV_per_atom": -2.055, "structure_is_by_analogy": true}], "energy_above_that_mixture_meV_per_atom": 17}, "structure": {"cell": {"a": 7.656, "b": 13.263, "c": 7.992, "beta": 108.71}, "sites": [["K", "2a", 0, 0, 0], ["K", "4g", 0, 0.3312, 0], ["Ho", "2d", 0, 0.5, 0.5], ["Ac", "4h", 0, 0.1664, 0.5], ["Se", "4i", 0.2598, 0, 0.7159], ["Se", "8j", 0.2286, 0.3435, 0.7164]], "relaxed_in": "r²SCAN+rVV10", "before_relaxation": {"source": "a calculated one from the Alexandria database", "space_group": "C2/m", "cell": {"a": 7.717, "b": 13.369, "c": 8.143, "beta": 108.49}, "sites": [["K", "2a", 0, 0, 0], ["K", "4g", 0, 0.3324, 0], ["Ho", "2d", 0, 0.5, 0.5], ["Ac", "4h", 0, 0.1665, 0.5], ["Se", "4i", 0.2573, 0, 0.7119], ["Se", "8j", 0.2281, 0.343, 0.7129]]}}, "notes_on_the_results": {"notes": ["Through its 6 Se, Ho shares edges with 6 Ac. Through its 6 Se, Ac shares edges with 3 Ho and 3 Ac. That count leaves out K.", "No moments survive from a start with parallel spins.", "The band gap is indirect, from Γ to the zone-boundary point k = (0, 1, 0). The least direct gap lies at the zone-boundary point k = (0.5, 0.5, −0.5). Here k is in the reciprocal axes of the conventional cell.", "In VASP's r²SCAN, the gap with spin–orbit coupling is 2.54 eV, against 2.71 eV without it. Its band edges weren't searched for again with spin–orbit coupling, so its gap with that may be too wide."]}, "run_times": {"relaxation_and_ground_state": ["The learned potential PET-OMat, first guess at the structure, which DFT may not use (12 atoms): 6 s on 4 vCPUs (Intel Xeon).", "Our DFT code, r²SCAN+rVV10 single point (12 atoms, 3×3×3 k-mesh, spin-polarised): 2.1 min on 4 vCPUs (Intel Xeon).", "Our DFT code, r²SCAN+rVV10 single point (12 atoms, 108 k-points): 17 s on 16 vCPUs (Intel Xeon).", "Our DFT code, r²SCAN+rVV10 relaxation (12 atoms, 3×3×3 k-mesh, 7 steps): 91 s on 16 vCPUs (Intel Xeon).", "Our DFT code, r²SCAN+rVV10 single point with band energies, 3 runs (12 atoms, 3×3×3 k-mesh): from 9 s (bands at 33 k-points) to 38 s (bands at 69 k-points) on 16 vCPUs, summing to 65 s."]}}